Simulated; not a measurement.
{"series": "Core levels of the products of the adsorption of GaMe3 on bare oxides", "what_changes": "the oxide", "about": "These values are gathered from the members' own records, and the series may have further members that aren't given here. A pair of members is compared in the methods that have both. The methods disagree on it if two put it in opposite orders, each by more than any stated margin, and it's otherwise too close to tell if one is within that margin. Signs are counted likewise. A percentage is null where the mean size is within the margin. Agreement between methods doesn't show that they're right.", "quantities": [{"quantity": "Ga 2p3/2 binding energy from the clean face's vacuum level, in eV", "methods_and_checks": ["Plane-wave PAW DFT in VASP 6.6.1, as the difference of total energies with and without a core hole, corrected on a surface for the hole's periodic images. Each functional takes the same structure, which r²SCAN+rVV10 in our DFT code relaxed, mostly from a learned potential's proposal. Each element's binding energies are tied to one measured line, so the functionals' agreement on their size shows little, and it's their changes between members that test them. The runs have a frozen core, and on our test molecules r²SCAN's 2p shifts of Al, Si, P and S were on average 6 to 7% larger than all-electron PySCF's, by up to 0.6 eV, and some metals' were off by as large a share or more. A small shift whose initial- and final-state parts nearly cancel can be off by a larger one. A member with unlike atoms of an element gives the sort that its note names. Unless the quantity names an element, that atom can be of another element from one member to the next, as the one that binds comes first. Outside metals each face has its own zero, its vacuum level, so a change of binding energy between faces includes that of their potentials, and spectra wouldn't show it as it stands. Members can differ in their site and coverage, and their own records have the known errors."], "members": [{"member": "bare α-Al₂O₃(0001)", "note": "2p3/2 of Ga in CH3Ga, bonded to C, and to 3 O of the surface; its sort is unchecked against measurements", "r²SCAN": 1122.92, "HSE06": 1122.97, "PBEsol": 1122.76}, {"member": "bare Cu₂O(111)", "note": "2p3/2 of Ga in C2H6Ga, bonded to 2 C, and to 2 O of the surface; its own record has a doubt; its sort is unchecked against measurements", "r²SCAN": 1121.98, "HSE06": 1122.02, "PBEsol": 1121.86}, {"member": "bare β-Ga₂O₃(010)", "note": "2p3/2 of Ga in C2H6Ga, bonded to 2 C, and to 2 O of the surface; its sort is unchecked against measurements", "r²SCAN": 1122.91, "HSE06": 1122.94, "PBEsol": 1122.77}], "agreement": {"margin": 0.1, "all methods": {"on_each_member's_sign": {"agree": 3, "disagree": 0}, "on_each_pair's_order": {"agree": 2, "disagree": 0, "too_close_to_tell": 1}}, "HSE06 against r²SCAN": {"on_each_member's_sign": {"agree": 3, "disagree": 0}, "on_each_pair's_order": {"agree": 2, "disagree": 0, "too_close_to_tell": 1}, "mean_difference": 0.04, "mean_absolute_difference_as_percent_of_the_mean_size": 0.0, "mean_absolute_difference_in_changes_between_members_as_percent_of_their_mean_size": 2.1}, "PBEsol against r²SCAN": {"on_each_member's_sign": {"agree": 3, "disagree": 0}, "on_each_pair's_order": {"agree": 2, "disagree": 0, "too_close_to_tell": 1}, "mean_difference": -0.14, "mean_absolute_difference_as_percent_of_the_mean_size": 0.0, "mean_absolute_difference_in_changes_between_members_as_percent_of_their_mean_size": 4.3}}}, {"quantity": "shift from free GaMe3's Ga bonded to 3 C, in eV", "methods_and_checks": ["Plane-wave PAW DFT in VASP 6.6.1, as the difference of total energies with and without a core hole, corrected on a surface for the hole's periodic images. Each functional takes the same structure, which r²SCAN+rVV10 in our DFT code relaxed, mostly from a learned potential's proposal. Each element's binding energies are tied to one measured line, so the functionals' agreement on their size shows little, and it's their changes between members that test them. The runs have a frozen core, and on our test molecules r²SCAN's 2p shifts of Al, Si, P and S were on average 6 to 7% larger than all-electron PySCF's, by up to 0.6 eV, and some metals' were off by as large a share or more. A small shift whose initial- and final-state parts nearly cancel can be off by a larger one. A member with unlike atoms of an element gives the sort that its note names. Unless the quantity names an element, that atom can be of another element from one member to the next, as the one that binds comes first. Outside metals each face has its own zero, its vacuum level, so a change of binding energy between faces includes that of their potentials, and spectra wouldn't show it as it stands. Members can differ in their site and coverage, and their own records have the known errors."], "members": [{"member": "bare α-Al₂O₃(0001)", "note": "2p3/2 of Ga in CH3Ga, bonded to C, and to 3 O of the surface; counted from free GaMe3's Ga bonded to 3 C; its sort is unchecked against measurements", "r²SCAN": -0.24, "HSE06": -0.18, "PBEsol": -0.31}, {"member": "bare Cu₂O(111)", "note": "2p3/2 of Ga in C2H6Ga, bonded to 2 C, and to 2 O of the surface; counted from free GaMe3's Ga bonded to 3 C; its own record has a doubt; its sort is unchecked against measurements", "r²SCAN": -1.18, "HSE06": -1.14, "PBEsol": -1.21}, {"member": "bare β-Ga₂O₃(010)", "note": "2p3/2 of Ga in C2H6Ga, bonded to 2 C, and to 2 O of the surface; counted from free GaMe3's Ga bonded to 3 C; its sort is unchecked against measurements", "r²SCAN": -0.25, "HSE06": -0.22, "PBEsol": -0.3}], "agreement": {"margin": 0.1, "all methods": {"on_each_member's_sign": {"agree": 3, "disagree": 0}, "on_each_pair's_order": {"agree": 2, "disagree": 0, "too_close_to_tell": 1}}, "HSE06 against r²SCAN": {"on_each_member's_sign": {"agree": 3, "disagree": 0}, "on_each_pair's_order": {"agree": 2, "disagree": 0, "too_close_to_tell": 1}, "mean_difference": 0.0433, "mean_absolute_difference_as_percent_of_the_mean_size": 7.8, "mean_absolute_difference_in_changes_between_members_as_percent_of_their_mean_size": 3.2}, "PBEsol against r²SCAN": {"on_each_member's_sign": {"agree": 3, "disagree": 0}, "on_each_pair's_order": {"agree": 2, "disagree": 0, "too_close_to_tell": 1}, "mean_difference": -0.05, "mean_absolute_difference_as_percent_of_the_mean_size": 9.0, "mean_absolute_difference_in_changes_between_members_as_percent_of_their_mean_size": 4.3}}}, {"quantity": "C 1s binding energy from the clean face's vacuum level, in eV", "methods_and_checks": ["Plane-wave PAW DFT in VASP 6.6.1, as the difference of total energies with and without a core hole, corrected on a surface for the hole's periodic images. Each functional takes the same structure, which r²SCAN+rVV10 in our DFT code relaxed, mostly from a learned potential's proposal. Each element's binding energies are tied to one measured line, so the functionals' agreement on their size shows little, and it's their changes between members that test them. The runs have a frozen core, and on our test molecules r²SCAN's 2p shifts of Al, Si, P and S were on average 6 to 7% larger than all-electron PySCF's, by up to 0.6 eV, and some metals' were off by as large a share or more. A small shift whose initial- and final-state parts nearly cancel can be off by a larger one. A member with unlike atoms of an element gives the sort that its note names. Unless the quantity names an element, that atom can be of another element from one member to the next, as the one that binds comes first. Outside metals each face has its own zero, its vacuum level, so a change of binding energy between faces includes that of their potentials, and spectra wouldn't show it as it stands. Members can differ in their site and coverage, and their own records have the known errors."], "members": [{"member": "bare α-Al₂O₃(0001)", "note": "1s of C in CH3, bonded to 3 H, and to Al of the surface; its sort is unchecked against measurements", "r²SCAN": 287.83, "HSE06": 287.85, "PBEsol": 287.97}, {"member": "bare Cu₂O(111)", "note": "1s of C in CH3, bonded to 3 H, and to O of the surface; its own record has a doubt; its sort is unchecked against measurements. Its energy was slow to settle, probably as electrons drifted into a level that the hole pulls down, so every functional's value may include some or all of that transfer.", "r²SCAN": 291.11, "HSE06": 291.15, "PBEsol": 291.03}, {"member": "bare β-Ga₂O₃(010)", "note": "1s of C in CH3, bonded to 3 H, and to Ga of the surface; its sort is unchecked against measurements", "r²SCAN": 289.16, "HSE06": 289.16, "PBEsol": 289.24}], "agreement": {"margin": 0.1, "all methods": {"on_each_member's_sign": {"agree": 3, "disagree": 0}, "on_each_pair's_order": {"agree": 3, "disagree": 0}}, "HSE06 against r²SCAN": {"on_each_member's_sign": {"agree": 3, "disagree": 0}, "on_each_pair's_order": {"agree": 3, "disagree": 0}, "mean_difference": 0.02, "mean_absolute_difference_as_percent_of_the_mean_size": 0.0, "mean_absolute_difference_in_changes_between_members_as_percent_of_their_mean_size": 1.2}, "PBEsol against r²SCAN": {"on_each_member's_sign": {"agree": 3, "disagree": 0}, "on_each_pair's_order": {"agree": 3, "disagree": 0}, "mean_difference": 0.0467, "mean_absolute_difference_as_percent_of_the_mean_size": 0.0, "mean_absolute_difference_in_changes_between_members_as_percent_of_their_mean_size": 6.7}}}, {"quantity": "shift from free GaMe3's C bonded to 3 H and Ga, in eV", "methods_and_checks": ["Plane-wave PAW DFT in VASP 6.6.1, as the difference of total energies with and without a core hole, corrected on a surface for the hole's periodic images. Each functional takes the same structure, which r²SCAN+rVV10 in our DFT code relaxed, mostly from a learned potential's proposal. Each element's binding energies are tied to one measured line, so the functionals' agreement on their size shows little, and it's their changes between members that test them. The runs have a frozen core, and on our test molecules r²SCAN's 2p shifts of Al, Si, P and S were on average 6 to 7% larger than all-electron PySCF's, by up to 0.6 eV, and some metals' were off by as large a share or more. A small shift whose initial- and final-state parts nearly cancel can be off by a larger one. A member with unlike atoms of an element gives the sort that its note names. Unless the quantity names an element, that atom can be of another element from one member to the next, as the one that binds comes first. Outside metals each face has its own zero, its vacuum level, so a change of binding energy between faces includes that of their potentials, and spectra wouldn't show it as it stands. Members can differ in their site and coverage, and their own records have the known errors."], "members": [{"member": "bare α-Al₂O₃(0001)", "note": "1s of C in CH3, bonded to 3 H, and to Al of the surface; counted from free GaMe3's C bonded to 3 H and Ga; its sort is unchecked against measurements", "r²SCAN": -1.75, "HSE06": -1.74, "PBEsol": -1.7}, {"member": "bare Cu₂O(111)", "note": "1s of C in CH3, bonded to 3 H, and to O of the surface; counted from free GaMe3's C bonded to 3 H and Ga; its own record has a doubt; its sort is unchecked against measurements. Its energy was slow to settle, probably as electrons drifted into a level that the hole pulls down, so every functional's value may include some or all of that transfer.", "r²SCAN": 1.53, "HSE06": 1.55, "PBEsol": 1.36}, {"member": "bare β-Ga₂O₃(010)", "note": "1s of C in CH3, bonded to 3 H, and to Ga of the surface; counted from free GaMe3's C bonded to 3 H and Ga; its sort is unchecked against measurements", "r²SCAN": -0.42, "HSE06": -0.44, "PBEsol": -0.43}], "agreement": {"margin": 0.1, "all methods": {"on_each_member's_sign": {"agree": 3, "disagree": 0}, "on_each_pair's_order": {"agree": 3, "disagree": 0}}, "HSE06 against r²SCAN": {"on_each_member's_sign": {"agree": 3, "disagree": 0}, "on_each_pair's_order": {"agree": 3, "disagree": 0}, "mean_difference": 0.00333, "mean_absolute_difference_as_percent_of_the_mean_size": 1.4, "mean_absolute_difference_in_changes_between_members_as_percent_of_their_mean_size": 1.2}, "PBEsol against r²SCAN": {"on_each_member's_sign": {"agree": 3, "disagree": 0}, "on_each_pair's_order": {"agree": 3, "disagree": 0}, "mean_difference": -0.0433, "mean_absolute_difference_as_percent_of_the_mean_size": 6.2, "mean_absolute_difference_in_changes_between_members_as_percent_of_their_mean_size": 6.7}}}, {"quantity": "shift from the substrate's own line, of a surface atom that the species has changed, in eV", "methods_and_checks": ["Plane-wave PAW DFT in VASP 6.6.1, as the difference of total energies with and without a core hole, corrected on a surface for the hole's periodic images. Each functional takes the same structure, which r²SCAN+rVV10 in our DFT code relaxed, mostly from a learned potential's proposal. Each element's binding energies are tied to one measured line, so the functionals' agreement on their size shows little, and it's their changes between members that test them. The runs have a frozen core, and on our test molecules r²SCAN's 2p shifts of Al, Si, P and S were on average 6 to 7% larger than all-electron PySCF's, by up to 0.6 eV, and some metals' were off by as large a share or more. A small shift whose initial- and final-state parts nearly cancel can be off by a larger one. A member with unlike atoms of an element gives the sort that its note names. Unless the quantity names an element, that atom can be of another element from one member to the next, as the one that binds comes first. Outside metals each face has its own zero, its vacuum level, so a change of binding energy between faces includes that of their potentials, and spectra wouldn't show it as it stands. Members can differ in their site and coverage, and their own records have the known errors."], "members": [{"member": "bare α-Al₂O₃(0001)", "note": "1s of surface O bonded to 3 Al, and to Ga of the species; its sort is unchecked against measurements", "r²SCAN": 0.63, "HSE06": 0.66, "PBEsol": 0.61}, {"member": "bare Cu₂O(111)", "note": "1s of surface O bonded to Cu, and to C and Ga of the species; its own record has a doubt; its sort is unchecked against measurements", "r²SCAN": 0.82, "HSE06": 0.85, "PBEsol": 0.69}, {"member": "bare β-Ga₂O₃(010)", "note": "2p3/2 of surface Ga bonded to 3 O, and to C of the species; its sort is unchecked against measurements", "r²SCAN": -0.47, "HSE06": -0.53, "PBEsol": -0.38}], "agreement": {"margin": 0.1, "all methods": {"on_each_member's_sign": {"agree": 3, "disagree": 0}, "on_each_pair's_order": {"agree": 2, "disagree": 0, "too_close_to_tell": 1}}, "HSE06 against r²SCAN": {"on_each_member's_sign": {"agree": 3, "disagree": 0}, "on_each_pair's_order": {"agree": 3, "disagree": 0}, "mean_difference": 0.0, "mean_absolute_difference_as_percent_of_the_mean_size": 6.3, "mean_absolute_difference_in_changes_between_members_as_percent_of_their_mean_size": 7.0}, "PBEsol against r²SCAN": {"on_each_member's_sign": {"agree": 3, "disagree": 0}, "on_each_pair's_order": {"agree": 2, "disagree": 0, "too_close_to_tell": 1}, "mean_difference": -0.02, "mean_absolute_difference_as_percent_of_the_mean_size": 12.5, "mean_absolute_difference_in_changes_between_members_as_percent_of_their_mean_size": 17.1}}}]}